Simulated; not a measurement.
{"formula": "Sr2YNbO6", "space_group": "Pn-3", "property": "effective masses", "method": {"name": "r²SCAN without spin–orbit coupling or phonons, as the bare bands' conductivity masses, averaged over each edge's carriers at 300 K", "program": "The DFT code and BoltzTraP2 26.3.1", "known_error": "We have no test on bands as narrow as its holes', whose masses depend strongly on the functional, and whose real carriers often hop as small polarons, while in our tests the electrons' masses of 12 semiconductors were 8% off HSE06's."}, "notes": ["The distance to the next band is the least at one k-point, among the states within 0.1 eV of the edge.", "The remaining notes are on the crystal's structure and ground state.", "In a wide-gap oxide of Ti, V, Nb, Ta, Mo or W, the gap in r²SCAN is typically 0 to 15% below the measured edge of absorption, by our tests."], "values": {"electron_mass_mₑ": 0.91, "electron_density_of_states_mass_mₑ": 3.9, "effective_density_of_conduction_states_at_300_K_per_cm3": 1.9e+20, "conduction_bottom_at": "Γ", "distance_to_the_next_conduction_band_eV": 0.0, "hole_mass_mₑ": 3.2, "hole_density_of_states_mass_mₑ": 7.2, "effective_density_of_valence_states_at_300_K_per_cm3": 4.9e+20, "valence_top_at": "Γ", "distance_to_the_next_valence_band_eV": 0.0}, "structure": {"origin_choice": 2, "cell": {"a": 8.289}, "sites": [["Sr", "2a", 0.25, 0.25, 0.25], ["Sr", "6d", 0.25, 0.75, 0.75], ["Y", "4b", 0, 0, 0], ["Nb", "4c", 0.5, 0.5, 0.5], ["O", "24h", 0.0314, 0.5371, 0.7645]], "relaxed_in": "r²SCAN", "starting_structure": "a calculated one from the Materials Project"}, "ground_state": {"method": "r²SCAN", "program": "dft", "energy_above_hull_meV_per_atom": 24, "magnetic_order": "none"}, "notes_on_the_results": {"notes": ["Four bands meet at the conduction bottom, to within 5 meV.", "Three bands meet at the valence top, to within 5 meV.", "The remaining notes are on the crystal's structure and ground state.", "The crystal lies 24 meV per atom above another structure of this formula, a measured one (COD 2100265) in space group P2_1/c."]}, "run_times": {"this_property": ["r²SCAN single point with band energies, 6 runs (40 atoms, 3×3×3 k-mesh): from 9 s (bands at 11 k-points) to 93 s (bands at 320 k-points) on 16 vCPUs (AMD EPYC), summing to 4.2 min.", "r²SCAN single point with band energies (40 atoms, 3×3×3 k-mesh, bands at 1 k-point): 14 s on 4 vCPUs (AMD EPYC).", "BoltzTraP2, band interpolation and Boltzmann transport (40 atoms, 21 bands, 327 irreducible k-points): 12 s on 4 vCPUs (Intel Xeon).", "Together these used 69 vCPU-minutes."]}}